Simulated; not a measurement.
{"formula": "LaAu2In3", "space_group": "C2/m", "property": "Bader charges", "method": {"name": "r²SCAN, with Bader's analysis of the density", "program": "our DFT code", "known_error": "In our tests on over 100 crystals, our DFT code's and VASP's mean charges of an element differed by 0.01 e in the median, and by about 0.3 e at most, in perchlorates, where our DFT code's match a calculation with all the electrons."}, "notes": ["Sites are numbered by element in the order of the structure's list, and are given only where an element's atoms differ by 0.05 e or more.", "A Bader charge is not an oxidation state: in a salt it's usually smaller, and in an alloy it also counts how the atoms share the space.", "Our own script averages the atoms' charges, and gives any maximum of the density on a bond between two like atoms of a non-metal or metalloid to those atoms.", "Electrons between the atoms, as in an electride, count as an atom's unless the density has a maximum there.", "The values leave out spin–orbit coupling."], "values": {"mean_charges_e": {"La": 1.56, "Au": -1.17, "In": 0.26}, "charges_of_unlike_sites_e": {"Au1": -1.12, "Au2": -1.22}, "mean_basin_volumes_Å3": {"La": 22.7, "Au": 26.6, "In": 23.1}}, "structure": {"cell": {"a": 17.308, "b": 4.516, "c": 8.645, "beta": 120.75}, "sites": [["La", "4i", 0.1304, 0, 0.1502], ["Au", "4i", 0.2064, 0, 0.7097], ["Au", "4i", 0.4952, 0, 0.1542], ["In", "4i", 0.0191, 0, 0.6754], ["In", "4i", 0.3243, 0, 0.1154], ["In", "4i", 0.3422, 0, 0.5189]], "relaxed_in": "r²SCAN", "starting_structure": "a calculated one from the Alexandria database"}, "ground_state": {"method": "r²SCAN", "program": "our DFT code", "energy_above_hull_meV_per_atom": 31, "magnetic_order": "none"}, "run_times": {"this_property": ["Our DFT code, r²SCAN single point with Bader charges (12 atoms, 324 k-points): 23 s on 16 vCPUs (AMD EPYC)."]}}